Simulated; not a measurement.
{"formula": "Ca2ZnN2", "space_group": "I4/mmm", "property": "point defect", "of": {"defect": "Zn vacancy"}, "method": {"name": "r²SCAN supercell at one k-point, searched from several starting structures in PBEsol, corrected for its size, and set against HSE06's band edges", "program": "VASP 6.6.1, with our DFT code for the band edges and the permittivity, and pydefect 0.10.1 for the correction", "known_error": "This sort of defect wasn't checked systematically, but donors' levels deeper than 0.1 eV were 0.4 eV from measured ones on average, and anion vacancies' 0.6 eV; formation energies were 0.5 eV off for Schottky and Frenkel pairs, nearly all in halides, and a like calculation of neutral oxygen vacancies was 0.8 eV off."}, "notes": ["Charges from +4 to −2 were calculated, in a supercell of 60 atoms whose images lie 10.1 Å apart. There, at one mean-value k-point, away from Γ, VASP relaxed 34 defect structures with PBEsol, and then, with r²SCAN, the best at each charge that the defect held. A relaxation stops, often at its first step in the second functional, once it is predicted to gain under 4 meV more in the first or 8 meV in the second, and that gain is counted. One that runs out of steps may have up to 50 meV left. The size correction (after Kumagai and Oba) uses a static permittivity of 14.0 to 14.1 by axis."], "caution": "Some of these results are doubtful; see the notes after them.", "structure": {"cell": {"a": 3.571, "c": 12.503}, "sites": [["Ca", "4e", 0, 0, 0.3369], ["Zn", "2a", 0, 0, 0], ["N", "4e", 0, 0, 0.1456]], "relaxed_in": "r²SCAN", "starting_structure": "a measured one from the Crystallography Open Database"}, "values": {"host_band_gap_eV": 1.65, "stable_charges": null, "transition_levels": [{"charges": "+3/+2", "above_valence_band_eV": 0.07, "below_conduction_band_eV": 1.57}, {"charges": "+2/+1", "above_valence_band_eV": 1.15, "below_conduction_band_eV": 0.5}, {"charges": "+1/0", "above_valence_band_eV": null, "below_conduction_band_eV": null}, {"charges": "0/-2", "above_valence_band_eV": null, "below_conduction_band_eV": null}], "formation_energy_with_fermi_level_at_valence_band_top_eV": {"+4": 0.32, "+3": -0.09, "+2": -0.02, "+1": 1.13, "0": null, "-1": 3.79, "-2": 5.0}, "formation_energy_with_fermi_level_in_mid_gap_eV": 1.63, "growth_for_these_energies": {"favours_the_defect": "most", "chemical_potentials_from_elements_at_0_K_eV": {"Zn": -0.48}, "in_equilibrium_with": ["N₂ gas at 1000 K and 1 bar", "solid Ca₃N₂ from the Materials Project"]}, "opposite_growth": {"chemical_potentials_from_elements_at_0_K_eV": {"Zn": -0.13}, "in_equilibrium_with": ["N₂ gas at 1000 K and 1 bar", "solid Ca₄Zn₅₁ from the Materials Project"], "adds_to_formation_energy_eV": 0.36}, "unpaired_electrons": {"+3": 1, "+2": 2, "+1": 1, "0": 0, "-2": 0}}, "ground_state": {"method": "r²SCAN", "program": "our DFT code", "energy_above_hull_meV_per_atom": 0, "magnetic_order": "none"}, "notes_on_the_results": {"notes": ["Aligned by the mean electrostatic potential, HSE06's valence-band top lies 0.48 eV below r²SCAN's, and its conduction-band bottom 0.15 eV above r²SCAN's, whose gap is 1.01 eV with the supercell's settings. Unless it is said below, a deep level stays put while those edges move, so its depth changes by that edge's shift.", "At a charge of +1 the electron has a wide orbital made of the band's own states, so that electron's energy is counted from the conduction-band bottom, and moves with it from r²SCAN to HSE06. It isn't clear whether one of its orbitals shifts with a band edge from r²SCAN to HSE06, which leaves its donor level and its acceptor level unsettled.", "At a charge of −2, its 2 nearest N (at first 1.82 Å away) move about 0.3 Å outwards. At a charge of +1, with one unpaired electron and 72% of the atoms' spin on two N, one N atom nearby moves 2.5 Å, into the empty site, and then has 1 N at 1.26 Å. At a charge of +2, with two unpaired electrons and 81% of the atoms' spin on two N, one N atom nearby moves 2.4 Å, into the empty site, and then has 1 N at 1.27 Å. At a charge of +3, with one unpaired electron and 86% of the atoms' spin on two N, one N atom nearby moves 2.3 Å, into the empty site, and then has 1 N at 1.20 Å.", "At a charge of +4 it or the atoms near it can rearrange, but the best such structure that was found misses being stable by 0.41 eV where it comes nearest: one N atom nearby moves 1.9 Å, into the empty site, and then has 1 N at 1.14 Å.", "The following capture's numbers are only for information, and aren't settled, since a carrier has a wide orbital, which so small a cell confines. At a charge of +1 the defect can capture a hole from the valence-band top, which frees 1.15 eV. The atoms then move, by 1.9 amu^½ Å in mass-weighted distance, and give 0.41 eV to phonons, so the emission peaks at 0.75 eV. Of that relaxation, 0.19 eV is the correction for the cell's size, mostly for the ions' polarisation beyond it. The motion and its forces are only those within the cell. By the forces that set off that motion, the phonons' mean energy is 39 meV, and so the Huang–Rhys factor is 10. That makes the band 0.30 eV wide at half its height in the cold, and 0.37 eV at 300 K. The two states' parabolas cross 0.34 eV up, which is the classical barrier to capture without light. Any error in HSE06's gap passes into these energies.", "At a charge of 0 or above, the vacancy's holes can bond the anions around it in many ways. So further starting structures brought those anions together, or moved one towards the empty site. The most promising new structures, if any, were also relaxed in r²SCAN, and count where it finds them clearly lower. A still lower one isn't ruled out. That near the valence-band top, and at so high a charge, (+3/+2) may not lie in the gap at all, given the error of the correction for the cell's size.", "The closed shell at a charge of 0 came out unstable beside a stable open one, from whose structure it wasn't started. So a lower form or spin of it may have been missed, and its energy and levels aren't settled.", "These numbers aren't settled, and are only for information. The charges that came out stable are +3, +2, +1 and −2. With the Fermi level at the valence-band top, the formation energy came out at 2.73 eV at a charge of 0. Counted from the valence-band top, the runs put the level (+1/−2) at 1.29 eV.", "N₂ is taken as no richer than at 1000 K and 1 bar, and all else is at 0 K. With the Fermi level less than 0.03 eV above the valence-band top its energy is below zero, so it would form until it had pushed the Fermi level back.", "The size correction reaches 1.9 eV, so the energy at a charge of +4 is less sure. The level (+3/+2) lies inside r²SCAN's own valence band, and would leave the gap if it moved with that edge to HSE06's. Its structure at a charge of 0 isn't described here, and may differ by bonds that are broken or made. Each charge's spin was chosen at a k-point that splits degenerate levels, and in PBEsol unless another came close there, so a higher one may be the true one. Only the nearest neighbours are listed, so longer bonds may be left out.", "The remaining notes are on the crystal's structure and ground state.", "At its size, the gap in r²SCAN is typically 20 to 40% too narrow, by our tests, and can be under half the real one."]}, "run_times": {"this_property": ["Our DFT code, r²SCAN single point (5 atoms, 147 k-points): 5 s on 4 vCPUs (AMD EPYC).", "Our DFT code, HSE06 single point with band energies (5 atoms, 243 k-points, bands at 4 k-points): 34 s on 16 vCPUs (AMD EPYC).", "Our DFT code, r²SCAN single point with band energies (5 atoms, 243 k-points, bands at 4 k-points): 5 s on 4 vCPUs (AMD EPYC).", "Our DFT code, r²SCAN DFPT Γ-point phonons, permittivity and Born charges with their ground state (5 atoms, 288 k-points, further k-points of its own for the field's response): 30 s on 4 vCPUs (Intel Xeon 6975P-C).", "pydefect, finite-size charge corrections, 38 runs: 2 to 4 s each on 4 vCPUs, summing to 92 s.", "Its runs, timed or not, include those on the perfect crystal, and any on an element, but not those behind its hull of competing phases."]}}